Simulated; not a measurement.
{"formula": "Na3Rh3SnO8", "space_group": "R-3m", "property": "effective masses", "method": {"name": "r²SCAN without spin–orbit coupling or phonons, as the bare bands' conductivity masses, averaged over each edge's carriers at 300 K", "program": "The DFT code and BoltzTraP2 26.3.1"}, "notes": ["A carrier's mass is the harmonic mean over directions.", "The distance to the next band is the least at one k-point, among the states within 0.1 eV of the edge.", "Coordinates of k are in the reciprocal axes of the conventional cell.", "The remaining notes are on the crystal's structure and ground state.", "In our tests on compounds of Rh, Ir, Pd, Pt or Au with oxygen or a halogen, the gap in r²SCAN was typically 30 to 50% narrower than HSE06's, which may itself be too wide."], "caution": "Some of these results are doubtful; see the notes after them.", "values": {"electron_mass_mₑ": 0.9, "electron_masses_by_direction_mₑ": {"in the ab plane": 0.76, "along c": 1.4}, "electron_density_of_states_mass_mₑ": 2.0, "effective_density_of_conduction_states_at_300_K_per_cm3": 6.9e+19, "conduction_bottom_at": "zone-boundary point k = (0, 0.5, 1)", "distance_to_the_next_conduction_band_eV": 0.3, "hole_mass_mₑ": 3.1, "hole_masses_by_direction_mₑ": {"in the ab plane": 2.4, "along c": 6.8}, "hole_density_of_states_mass_mₑ": 6.4, "effective_density_of_valence_states_at_300_K_per_cm3": 4.1e+20, "valence_top_at": "zone-boundary point k = (0, 0.5, 1)", "distance_to_the_next_valence_band_eV": 0.13}, "structure": {"cell": {"a": 6.184, "c": 16.062}, "sites": [["Na", "9d", 0.5, 0, 0.5], ["Rh", "9e", 0.5, 0, 0], ["Sn", "3a", 0, 0, 0], ["O", "6c", 0, 0, 0.2683], ["O", "18h", 0.1669, 0.8331, 0.6004]], "relaxed_in": "r²SCAN", "starting_structure": "a calculated one from the Alexandria database"}, "ground_state": {"method": "r²SCAN", "program": "dft", "energy_above_hull_meV_per_atom": 41, "magnetic_order": "none"}, "notes_on_the_results": {"notes": ["The gap of these bands, 1.64 eV, is well under HSE06's with spin–orbit coupling, 3.14, but HSE06 can overstate the gaps of such compounds, so either may be the nearer."], "on_the_method": {"known_error": "We have no test on bands as narrow as its holes', whose masses depend strongly on the functional, and whose real carriers often hop as small polarons."}}, "run_times": {"this_property": ["r²SCAN single point with band energies (15 atoms, 4×4×4 k-mesh, bands at 44 k-points): 13 s on 4 vCPUs (Intel Xeon).", "r²SCAN single point with band energies, 4 runs (15 atoms, 4×4×4 k-mesh): from 7 s (bands at 203 k-points) to 31 s (bands at 320 k-points) on 16 vCPUs (Intel Xeon), summing to 57 s.", "BoltzTraP2, band interpolation and Boltzmann transport (15 atoms, 6 bands, 427 irreducible k-points): 6 s on 4 vCPUs (AMD EPYC).", "Together these used 16 vCPU-minutes."]}}